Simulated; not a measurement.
{"formula": "Mg3In4Sn4", "space_group": "C2/m", "property": "electric field gradients and quadrupole couplings", "method": {"name": "r²SCAN", "program": "dft", "known_error": "In our tests on 74 crystals, 83 quadrupole couplings of various elements lay typically 10% from the measured ones, and within 25% four times in five, though small ones can be far off."}, "notes": ["The gradients are for atoms at rest. Vzz is the tensor's principal value of largest size. A coupling is the size of eQVzz/h, for the isotope's tabulated quadrupole moment Q (Stone, IAEA, INDC(NDS)-0833, 2021). A site's number counts its element's sites in the structure's order.", "Spin–orbit coupling is left out, which can move the gradients at and beside In and Sn. In our tests it moved some heavy elements' by next to nothing, and Bi's in Bi₂Se₃ by over half.", "The remaining notes are on the crystal's structure and ground state.", "The crystal's structure is within 0.1 Å of space group Immm.", "r²SCAN puts grey tin, the reference for Sn, about 0.1 eV per atom too far below white tin, the metal (against the real difference in Mehl et al., arXiv:2010.07168). So a metal's formation energy can be about 0.1 eV too high for each Sn atom, as our fit to measured intermetallics also finds, with a wide scatter. That changes its energy above the hull only where elemental Sn is a competing phase."], "caution": "Some of these results are doubtful; see the notes after them.", "structure": {"cell": {"a": 41.503, "b": 4.327, "c": 3.123, "beta": 94.2}, "sites": [["Mg", "2a", 0, 0, 0], ["Mg", "4i", 0.3661, 0, 0.8676], ["In", "4i", 0.0924, 0, 0.5912], ["In", "4i", 0.2736, 0, 0.2759], ["Sn", "4i", 0.1729, 0, 0.6703], ["Sn", "4i", 0.4603, 0, 0.4613]], "relaxed_in": "r²SCAN", "starting_structure": "a calculated one from the Alexandria database"}, "values": {"sites": {"Mg1": {"Vzz_1e21_V_per_m2": 0.82, "asymmetry": 0.37, "isotope": "25Mg", "quadrupole_coupling_size_MHz": 3.96, "highest_NQR_line_MHz": 1.16}, "Mg2": {"Vzz_1e21_V_per_m2": 0.93, "asymmetry": 0.64, "isotope": "25Mg", "quadrupole_coupling_size_MHz": 4.47, "highest_NQR_line_MHz": 1.26}, "In1": {"Vzz_1e21_V_per_m2": 4.95, "asymmetry": 0.44, "Vzz_axis": "towards a neighbouring Sn", "isotope": "115In", "quadrupole_coupling_size_MHz": 92.4, "highest_NQR_line_MHz": 15.1}, "In2": {"Vzz_1e21_V_per_m2": -3.29, "asymmetry": 0.81, "Vzz_axis": "along c (towards a neighbouring In)", "isotope": "115In", "quadrupole_coupling_size_MHz": 61.4, "highest_NQR_line_MHz": 9.66}, "Sn1": {"Vzz_1e21_V_per_m2": -6.43, "asymmetry": 0.76}, "Sn2": {"Vzz_1e21_V_per_m2": -8.84, "asymmetry": 0.33}}}, "ground_state": {"method": "r²SCAN", "program": "dft", "energy_above_hull_meV_per_atom": 79, "magnetic_order": "none"}, "notes_on_the_results": {"notes": ["At In2, a coarser mesh of k-points changes the gradient by 9%.", "By Löwdin's projections, In1's p orbital along the axis of Vzz holds 0.70 electrons, and the two across it 0.80 each on average; In2's p orbital along the axis of Vzz holds 0.62 electrons, and the two across it 0.57 each on average. These counts move charge from anions to cations, so they compare only between sites with like neighbours, and to about 0.03 electron. In our tests an imbalance of under 0.2 electron followed the gradient poorly.", "At Mg1, Mg2, Sn1 and Sn2, a coarser mesh of k-points may change the gradient by up to a quarter, or by 0.04 × 10²¹ V/m² where it is small.", "Where the asymmetry is near 1, Vzz's sign and axis say little.", "The remaining notes are on the crystal's structure and ground state.", "The crystal's relaxation began in space group P-1 with 11 atoms in the primitive cell, and ended within 0.03 Å of the higher symmetry of space group C2/m."]}, "run_times": {"this_property": ["r²SCAN single point with electric field gradients, 2 runs (11 atoms): 13 s (324 k-points) and 35 s (768 k-points) on 16 vCPUs (AMD EPYC).", "r²SCAN single point (11 atoms, 320 k-points): 26 s on 16 vCPUs (AMD EPYC).", "Together these used 20 vCPU-minutes."]}}